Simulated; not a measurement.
{"fragment": "CCN", "formula": "C2N", "face": "δ-Ni₂Si(100)", "about": "Part of a survey of atoms and small clusters of C, B, Si and P, some with N or O, which a precursor or co-reactant might leave in the thermal atomic layer deposition of Ni2Si on itself. The slab was cut from the crystal at rev-vdW-DF2's lattice (a = 5.016, b = 3.715, c = 7.040 Å), and is 6.9 Å thick, with its lowest 44% of atoms held and Ni outermost. In rev-vdW-DF2 it had the lowest surface energy, by only 1 to 3%, of 57 endings of 9 low-index faces that aren't polar, each in its smallest cell, at chemical potentials midway between those of the film's equilibria with its two neighbouring solids. In rev-vdW-DF2's tests of this slab with Cl, CO and an adatom, a finer k-mesh than the energies' moved an energy of adsorption by up to 0.007 eV (0.5%), a wider cell (where the site was the same) by 0.009 eV (0.7%), and more held layers by 0.07 eV (5.0%), where the percentages are of those energies' mean size. The film is taken to be this form of the crystal, though it may grow in another, or be amorphous.", "method": "Plane-wave PAW DFT. rev-vdW-DF2 made the structures and vibrations, from starts that learned potentials proposed, and r²SCAN+rVV10, optB88-vdW and RPBE are single points on those structures. optB88-vdW is close kin to rev-vdW-DF2, so their agreement shows little, and RPBE has no dispersion, so it binds large fragments too weakly. A star marks what is adsorbed. Each fragment is alone in its cell on a clean face, where a film that grows is crowded and rough. Energies are electronic, with no zero-point energy unless they say so. The slab is Ni48Si24, with its lowest 32 atoms held, in a cell of 1.05 nm² by 22.5 Å, with a dipole correction. Its k-mesh is 2×2 shifted for structures and 3×3 for energies, which are extrapolated from a Gaussian smearing of 0.2 eV. Each energy had a search for lower electronic states. rev-vdW-DF2's also tested for a magnet, and the other methods have spin only where it found one. Free molecules and solids were relaxed in rev-vdW-DF2 too, in cells and meshes of their own, and each method has one cutoff for them and the slab. Atoms count as bonded within 1.22 times the sum of their covalent radii plus 0.1 Å, and hollows of different stacking aren't told apart. Wavenumbers are with the slab held still, so by the reduced mass the stretch of a bond to one of its atoms is too low, by up to about half where that atom is much the lighter.", "search": "The learned potential PET-MAD relaxed 112 starts, which were made by docking it at random sites. It then tried 64 changes to the lowest. Another learned potential relaxed 144 more starts. DFT relaxed 5 of the proposed structures.", "known_errors": ["Against 9 binding energies of H, O and small molecules on Ru, Rh and Ir, derived from measurements, the mean absolute error was 0.33 eV (29% of the mean size) in rev-vdW-DF2, 0.49 (43%) in r²SCAN+rVV10, 0.33 (29%) in optB88-vdW and 0.29 (25%) in RPBE. In rev-vdW-DF2, all of them were too strong. RPBE's error is mostly that of NH₃ and two alkanes, which it binds too weakly or not at all. In rev-vdW-DF2, 7 differences between them of over 0.2 eV (0.61 on average) were 25% off, and 100% had the right sign. So rev-vdW-DF2 missed our pass mark (0.2 eV and 25%, with differences under 50% off and 85% right in sign). Trends between faces are barely tested. No measured case had a halogen, a precursor or a large ligand, or was on Mo or a compound.", "No measured case had B, Si, P, a bare cluster or a C–C scission, and the error in an energy of formation grows with each atom.", "A random 75 early fragments were searched again, about three times as hard and from another seed. In rev-vdW-DF2 that found a state over 0.1 eV lower (3% of a mean formation energy) in 6 of them, by at most 0.8 eV. The larger ones among them had had about 50 to 65 starts on PET-MAD, where later ones have 112."], "formation_energy_eV": {"reaction": "2 CH4(g) + NH3(g) → CCN* + 5.5 H2(g)", "rev-vdW-DF2": 4.65, "r²SCAN+rVV10": 5.05, "optB88-vdW": 4.61, "RPBE": 5.34, "range": "0.73 eV, 15% of their mean size (0.44 eV without RPBE)", "signs": "agree"}, "in_rev-vdW-DF2": {"bonded": "C to 2 Ni and 1 Si; C to 1 Ni; N to 1 Ni", "bonds_to_the_slab_Å": {"C1–Ni(s)": [1.88, 1.92], "C1–Si(s)": [1.98], "C2–Ni(s)": [2.31], "N3–Ni(s)": [1.99]}, "own_bonds_Å": {"C1–C2": 1.38, "C2–N3": 1.21}, "bader_charge_e": -1.21, "bader_charges_e": {"C1": -0.75, "C2": 0.68, "N3": -1.14}, "work_function_eV": {"clean": 4.95, "with_it": 5.43}, "d_band_centre_of_the_bonded_atoms_when_clean_eV": -1.43, "largest_move_of_a_slab_atom_Å": 0.47, "wavenumbers_cm-1": "100 203 282 343 393 459 531 1130 1886", "poses_and_their_eV_above_it_on_the_structures_mesh": [["C to 2 Ni and 1 Si; C to 1 Ni; N to 1 Ni", 0.0], ["C to 1 Ni and 1 Si; N to 1 Ni and 1 Si", 0.0], ["C to 3 Ni and 1 Si; C to 1 Ni", 0.01], ["C to 3 Ni and 1 Si", 0.02], ["C to 2 Ni and 1 Si; N to 1 Ni", 0.07]], "structure_Å": "C1 0.00 0.00 0.80; C2 -1.09 0.47 1.49; N3 -2.12 0.86 1.97; Si(s) -0.54 0.62 -1.01; Ni(s) 1.61 0.18 -0.22; Ni(s) -0.02 -1.74 0.07; Ni(s) -2.89 1.01 0.14"}, "run_times": ["a search for a fragment's poses with the learned potential PET-MAD (75 atoms): 391 s on 16 vCPUs (AMD EPYC).", "relaxations with a learned potential, and not DFT (75 atoms): 29 s on one shared H100.", "rev-vdW-DF2 relaxation of a slab, 6 runs (72 to 75 atoms): 23 to 311 s each on 16 vCPUs (AMD EPYC, Intel Xeon).", "rev-vdW-DF2 single point on a slab, with a search for lower electronic states, 4 runs (72 to 75 atoms): 21 to 409 s each on 16 vCPUs (AMD EPYC, Intel Xeon).", "r²SCAN+rVV10 single point on a slab, with a search for lower electronic states, 2 runs (72 to 75 atoms): 89 to 179 s each on 16 vCPUs (AMD EPYC, Intel Xeon).", "optB88-vdW single point on a slab, with a search for lower electronic states, 2 runs (72 to 75 atoms): 32 to 45 s each on 16 vCPUs (AMD EPYC, Intel Xeon).", "RPBE single point on a slab, with a search for lower electronic states, 2 runs (72 to 75 atoms): 26 to 70 s each on 16 vCPUs (AMD EPYC, Intel Xeon).", "rev-vdW-DF2 force constants of an adsorbate by finite differences in the DFT code (75 atoms): 816 s on 16 vCPUs (Intel Xeon)."]}